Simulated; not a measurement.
{"material": "amorphous Nd₀.₆Sc₀.₄O₁.₀₉N₀.₂₇ on GaN", "family": "amorphous insulators on GaN and silicon carbide", "design": {"channel": "GaN", "host": "Nd", "guest": "Sc", "share": 0.4, "nitrogen": 0.2}, "what": "one cell of amorphous Nd₀.₆Sc₀.₄O₁.₀₉N₀.₂₇", "formula": "Nd25Sc17N12O45", "method": "Quenched from the melt with the learned potential PET-MAD, which also gave the vibrations, and relaxed with its cell in r²SCAN (our DFT code). The gap with vibrations is from one snapshot, so its difference from the gap at rest is noisy. A gap is at Γ. It passes over one filled level for every 20 anions, and up to as many empty ones that are spread over fewer than ten atoms. The optical permittivity is from r²SCAN in VASP.", "check_against_measurements": {"summary": "Barriers for holes were compared with 18 photoemission values from three groups, mostly of simple oxides on GaN. A change of insulator within one group's values was 0.63 eV off, against 1.03 eV for predicting no change, but among the metal oxides alone it was hardly better than predicting no change. Barriers for electrons failed the same check (1.6 eV off, no better than no change), and oxynitrides, the interface's own dipole and the other properties are unchecked.", "properties": {"barrier for holes": {"bar": "missed, with an error in a change of 0.63 eV, where 0.5 was allowed and predicting no change gives 1.03", "least_change_taken_as_resolved": "0.65 eV"}}, "failed": {"barrier for electrons": "an error in a change of 1.63 eV, against a bar of 0.50 and 1.60 for predicting no change"}}, "known_limit": "Against 12 measured cases on GaN and SiC, ten of this method's conduction edges were within about 0.8 eV, as often high as low. MgO's was about 3 eV too low, and that of an oxide of Al and Ti 1.5 eV too high. So a change in the barrier for electrons between insulators was no better than predicting none. Where our DFT code holds a lanthanide's 4f shell in the core, it uses pslibrary's PAW files with an added f projector. That projector was set by agreement with VASP, so a repeat in VASP isn't wholly independent.", "caveats": ["The learned potential treated Nd as La. DFT has Nd with its 4f shell in the core, so the edges leave out any 4f levels.", "By our own rule, a cell is partly crystallised if its cations' strongest Bragg peak is over half a perfect crystal's. Glassy ones have 0.15 to 0.4 of it, and some lie between.", "The hybrid's gaps of these glasses can miss those of real films by about 2 eV either way. Silica's is 9.9 eV against a measured 8.9 (Afanas'ev and Stesmans, 2000), and MgO's barriers on GaN are 2.3 eV for holes and 0.1 for electrons, against a measured 1.2 and 2.8 (Supardan and colleagues, 2019)."], "quench_ps": 13.8, "partly_crystallised": false, "density_g_cm3": 5.442, "optical_permittivity_zz": 4.622, "gap_ev": {"r2scan": 2.535, "hse06": 3.295, "dielectric_dependent_pbe0": 3.778, "dielectric_dependent_pbe0_with_vibrations": 3.774}, "cations": {"Nd": {"anions_around": 6.12, "median_bond_angstrom": 2.43}, "Sc": {"anions_around": 5.059, "median_bond_angstrom": 2.099}}, "largest_force_left_ev_angstrom": 0.027, "structure_from_learned_potential": {"lattice_angstrom": [[11.824, 0.0, 0.0], [0.0, 11.824, 0.0], [0.0, 0.0, 11.824]], "sites_fractional": [["Sc", 0.5364, 0.0261, 0.4688], ["Sc", 0.1052, 0.1692, 0.0888], ["O", 0.9697, 0.4572, 0.3157], ["Nd", 0.6308, 0.2574, 0.8537], ["Nd", 0.2147, 0.4661, 0.3618], ["O", 0.8078, 0.875, 0.6495], ["Sc", 0.6767, 0.95, 0.725], ["Nd", 0.6469, 0.4932, 0.0849], ["O", 0.9606, 0.7976, 0.8131], ["O", 0.234, 0.5428, 0.9411], ["Nd", 0.8501, 0.9723, 0.9978], ["N", 0.64, 0.7242, 0.7204], ["Sc", 0.3528, 0.8857, 0.928], ["Nd", 0.7897, 0.2434, 0.6048], ["O", 0.5439, 0.3239, 0.6755], ["O", 0.4847, 0.1214, 0.305], ["O", 0.3532, 0.6463, 0.2986], ["Sc", 0.3979, 0.4595, 0.9069], ["O", 0.7342, 0.035, 0.1469], ["O", 0.6079, 0.2992, 0.1553], ["Nd", 0.5726, 0.7205, 0.9071], ["Nd", 0.1172, 0.6991, 0.8546], ["Sc", 0.9139, 0.2663, 0.928], ["N", 0.7166, 0.3932, 0.4967], ["O", 0.1736, 0.7818, 0.6941], ["N", 0.4627, 0.8231, 0.0425], ["N", 0.4381, 0.493, 0.0845], ["O", 0.8452, 0.5825, 0.7267], ["Nd", 0.9965, 0.6839, 0.3193], ["O", 0.419, 0.3711, 0.3481], ["Sc", 0.9469, 0.5285, 0.6041], ["O", 0.5628, 0.6469, 0.5216], ["Nd", 0.0023, 0.8607, 0.621], ["O", 0.6806, 0.5302, 0.2772], ["Nd", 0.6135, 0.2795, 0.3572], ["Nd", 0.7838, 0.0222, 0.3416], ["Sc", 0.1639, 0.9287, 0.1268], ["Sc", 0.113, 0.087, 0.8518], ["O", 0.0976, 0.0068, 0.6978], ["Nd", 0.9892, 0.2642, 0.3077], ["O", 0.7665, 0.3674, 0.7594], ["N", 0.1767, 0.2449, 0.9411], ["Sc", 0.4955, 0.7668, 0.638], ["Nd", 0.3159, 0.6565, 0.1053], ["Nd", 0.1026, 0.4325, 0.0707], ["Nd", 0.407, 0.3112, 0.1428], ["O", 0.383, 0.0953, 0.5185], ["O", 0.1746, 0.9748, 0.469], ["O", 0.2026, 0.3047, 0.197], ["O", 0.1048, 0.0823, 0.2422], ["O", 0.242, 0.1956, 0.694], ["N", 0.0571, 0.0215, 0.0028], ["N", 0.9604, 0.259, 0.1002], ["N", 0.607, 0.9066, 0.3599], ["O", 0.7201, 0.8826, 0.8795], ["O", 0.2159, 0.8106, 0.9974], ["Nd", 0.1233, 0.3823, 0.7693], ["Nd", 0.6413, 0.5079, 0.6613], ["O", 0.9824, 0.3602, 0.5984], ["O", 0.7958, 0.2306, 0.285], ["Sc", 0.2289, 0.6469, 0.5883], ["O", 0.9864, 0.4382, 0.9031], ["N", 0.8677, 0.6186, 0.4766], ["O", 0.445, 0.2866, 0.9449], ["O", 0.5406, 0.9299, 0.6157], ["Sc", 0.8253, 0.488, 0.875], ["Sc", 0.802, 0.7387, 0.7926], ["O", 0.3207, 0.382, 0.7742], ["O", 0.7925, 0.1472, 0.9537], ["Sc", 0.3189, 0.2149, 0.854], ["O", 0.3016, 0.0374, 0.8552], ["O", 0.3433, 0.7785, 0.5491], ["O", 0.1468, 0.66, 0.4448], ["O", 0.0997, 0.5663, 0.6829], ["O", 0.1841, 0.2758, 0.4448], ["O", 0.1509, 0.5692, 0.1936], ["O", 0.4119, 0.8054, 0.7925], ["Nd", 0.2873, 0.1297, 0.3449], ["Nd", 0.3749, 0.3138, 0.5896], ["O", 0.9975, 0.2047, 0.7854], ["N", 0.7652, 0.3702, 0.9916], ["Sc", 0.8083, 0.4867, 0.3839], ["N", 0.1117, 0.8359, 0.2555], ["Nd", 0.0774, 0.1751, 0.5827], ["O", 0.9512, 0.113, 0.4443], ["Nd", 0.5293, 0.96, 0.1843], ["Nd", 0.7338, 0.7708, 0.4905], ["Sc", 0.0442, 0.9654, 0.3584], ["Nd", 0.2948, 0.9641, 0.6518], ["N", 0.9057, 0.8641, 0.4008], ["O", 0.5448, 0.5194, 0.857], ["O", 0.7614, 0.6347, 0.9411], ["O", 0.6923, 0.1147, 0.7319], ["Nd", 0.282, 0.8163, 0.3642], ["O", 0.3165, 0.5063, 0.5322], ["O", 0.316, 0.9635, 0.2148], ["Sc", 0.7668, 0.2283, 0.1148], ["Nd", 0.5013, 0.5553, 0.3694], ["O", 0.6711, 0.1275, 0.4751]]}, "structure_after_r2scan": {"lattice_angstrom": [[12.078, 0.105, -0.374], [0.105, 11.442, -0.324], [-0.374, -0.324, 11.631]], "sites_fractional": [["Sc", 0.5679, 0.0388, 0.5204], ["Sc", 0.117, 0.1776, 0.0941], ["O", 0.0202, 0.4699, 0.2946], ["Nd", 0.6534, 0.244, 0.8378], ["Nd", 0.2169, 0.4545, 0.3696], ["O", 0.7975, 0.8743, 0.661], ["Sc", 0.6615, 0.9343, 0.7368], ["Nd", 0.6358, 0.478, 0.0899], ["O", 0.9502, 0.8215, 0.8374], ["O", 0.1799, 0.5486, 0.9688], ["Nd", 0.8714, 0.9755, 0.9979], ["N", 0.6371, 0.74, 0.7203], ["Sc", 0.3474, 0.8633, 0.9149], ["Nd", 0.787, 0.2486, 0.5746], ["O", 0.5267, 0.3632, 0.7088], ["O", 0.4353, 0.1312, 0.2194], ["O", 0.4174, 0.7238, 0.2693], ["Sc", 0.4559, 0.4317, 0.8675], ["O", 0.7965, 0.0599, 0.1632], ["O", 0.6067, 0.2952, 0.1525], ["Nd", 0.5877, 0.7252, 0.9147], ["Nd", 0.0991, 0.7042, 0.8621], ["Sc", 0.9166, 0.2742, 0.9295], ["N", 0.6717, 0.3918, 0.4872], ["O", 0.1626, 0.7892, 0.7049], ["N", 0.4641, 0.823, 0.0362], ["N", 0.4426, 0.4855, 0.0437], ["O", 0.8401, 0.5824, 0.7319], ["Nd", 0.9763, 0.6799, 0.3414], ["O", 0.4104, 0.3827, 0.335], ["Sc", 0.9426, 0.5208, 0.6087], ["O", 0.554, 0.6406, 0.525], ["Nd", 0.9826, 0.8675, 0.6298], ["O", 0.6654, 0.5533, 0.2807], ["Nd", 0.5705, 0.2567, 0.3403], ["Nd", 0.7839, 0.9982, 0.3472], ["Sc", 0.1508, 0.9191, 0.1266], ["Sc", 0.1246, 0.0861, 0.854], ["O", 0.0876, 0.02, 0.6846], ["Nd", 0.9934, 0.2674, 0.315], ["O", 0.7713, 0.3583, 0.7483], ["N", 0.2185, 0.2315, 0.9521], ["Sc", 0.4798, 0.7584, 0.641], ["Nd", 0.3301, 0.6463, 0.0866], ["Nd", 0.0798, 0.4574, 0.1097], ["Nd", 0.3889, 0.2973, 0.1079], ["O", 0.4447, 0.1503, 0.4727], ["O", 0.1879, 0.9769, 0.4565], ["O", 0.2065, 0.3076, 0.1987], ["O", 0.1036, 0.0857, 0.243], ["O", 0.2723, 0.1692, 0.6654], ["N", 0.0671, 0.0239, 0.9962], ["N", 0.974, 0.2693, 0.1011], ["N", 0.621, 0.9057, 0.3966], ["O", 0.7141, 0.8917, 0.8945], ["O", 0.2185, 0.8023, 0.9951], ["Nd", 0.14, 0.4001, 0.8297], ["Nd", 0.6454, 0.5108, 0.6607], ["O", 0.9504, 0.3537, 0.5479], ["O", 0.8072, 0.3081, 0.2886], ["Sc", 0.2198, 0.6452, 0.6044], ["O", 0.9714, 0.449, 0.926], ["N", 0.8567, 0.601, 0.4785], ["O", 0.4745, 0.2595, 0.9178], ["O", 0.4991, 0.9346, 0.643], ["Sc", 0.8092, 0.4945, 0.8868], ["Sc", 0.8043, 0.7444, 0.8055], ["O", 0.3177, 0.3761, 0.7773], ["O", 0.8061, 0.1396, 0.9277], ["Sc", 0.3352, 0.1944, 0.8356], ["O", 0.2972, 0.0156, 0.8406], ["O", 0.3263, 0.7686, 0.5449], ["O", 0.1307, 0.6527, 0.4579], ["O", 0.0968, 0.556, 0.6981], ["O", 0.1811, 0.272, 0.4462], ["O", 0.2234, 0.5877, 0.2297], ["O", 0.4061, 0.7478, 0.7951], ["Nd", 0.2854, 0.1257, 0.3368], ["Nd", 0.376, 0.3199, 0.5882], ["O", 0.0266, 0.2311, 0.7916], ["N", 0.7664, 0.363, 0.9937], ["Sc", 0.7748, 0.4641, 0.3815], ["N", 0.0741, 0.829, 0.2411], ["Nd", 0.0811, 0.1922, 0.5884], ["O", 0.9525, 0.1162, 0.4422], ["Nd", 0.4812, 0.9117, 0.2186], ["Nd", 0.72, 0.7563, 0.5049], ["Sc", 0.043, 0.9683, 0.3611], ["Nd", 0.2758, 0.9512, 0.6406], ["N", 0.9154, 0.8625, 0.4303], ["O", 0.6067, 0.5173, 0.874], ["O", 0.78, 0.6584, 0.9536], ["O", 0.6634, 0.1035, 0.6797], ["Nd", 0.2516, 0.7774, 0.3522], ["O", 0.3128, 0.507, 0.544], ["O", 0.2929, 0.9349, 0.2343], ["Sc", 0.7762, 0.2374, 0.1238], ["Nd", 0.4957, 0.5649, 0.3561], ["O", 0.6838, 0.1346, 0.4458]]}, "run_times": ["r²SCAN and HSE06 on the channel's crystal in our DFT code (4 atoms): 11 s on 16 vCPUs (Intel Xeon).", "melt, quench and vibrations of the glass with PET-MAD, 6 runs (99 atoms): 1,910 to 2,175 s each on 4 vCPUs (AMD EPYC).", "r²SCAN relaxation of the glass in our DFT code, 6 runs (99 atoms): 373 to 821 s each on 16 vCPUs (Intel Xeon).", "levels of the glass in our DFT code, once with HSE06 and twice with dielectric-dependent PBE0, 6 runs (99 atoms): 440 to 670 s each on 16 vCPUs (Intel Xeon).", "melt and quench of the insulator on the channel with PET-MAD, 10 runs (282 atoms): 551 to 1,430 s each on 16 vCPUs (AMD EPYC, Intel Xeon).", "r²SCAN relaxation of the stack in our DFT code, 10 runs (372 atoms): 757 to 1,486 s each on 16 vCPUs (Intel Xeon)."]}